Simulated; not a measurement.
{"formula": "MnB2S4O16", "space_group": "P2_1/c", "property": "lattice thermal conductivity", "of": {"temperature_K": 600}, "method": {"name": "the phonons' Boltzmann equation with three-phonon, four-phonon and isotope scattering but none by spins, and wave-like tunnelling between branches, on forces from r²SCAN+U", "program": "The DFT code, phono3py 4.13 and FourPhonon 1.3, with our own scripts for the force constants", "known_error": "In our tests near 300 K, some in PBEsol, crystals that were too anharmonic for this method or had imaginary modes came out at 0.3 to 4 times the measured value."}, "notes": ["The crystal is taken as perfectly ordered, and any mixing of its elements on one kind of site, as in a solid solution, would usually lower the conductivity, and greatly if their masses differ widely.", "The forces are those of the antiferromagnetic state that was calculated, at 0 K. Heat that the spins carry is left out, and so is their scattering of phonons. That scattering would lower the lattice's part, above all where the spins are disordered. In our test at 300 K, MnF₂, MnO and MnTe, and NiO and Fe₂O₃ with a U, came out at 0.7 to 1.4 times their measured conductivities, but Cr₂O₃ at 3.4 times.", "An element's sites are numbered in the order in which the structure lists them.", "Wavevectors q are in the reciprocal axes of the conventional cell.", "The remaining notes are on the crystal's structure and ground state.", "In our tests on oxides of divalent Mn or Ni, the gap in r²SCAN with a U was mostly too narrow, by up to 1.8 eV.", "r²SCAN+U can choose the wrong magnetic order, or give one to a crystal that really has none."], "caution": "Some of these results are doubtful; see the notes after them.", "values": {"conductivity_W_per_m_K": null}, "structure": {"cell": {"a": 8.148, "b": 7.937, "c": 9.979, "beta": 119.12}, "sites": [["Mn", "2a", 0, 0, 0], ["B", "4e", 0.2792, 0.025, 0.6395], ["S", "4e", 0.0415, 0.5866, 0.8552], ["S", "4e", 0.4384, 0.1696, 0.1509], ["O", "4e", 0.0411, 0.744, 0.9264], ["O", "4e", 0.0671, 0.5965, 0.723], ["O", "4e", 0.1395, 0.512, 0.1907], ["O", "4e", 0.1935, 0.0311, 0.4698], ["O", "4e", 0.2928, 0.042, 0.0824], ["O", "4e", 0.3589, 0.1869, 0.7051], ["O", "4e", 0.4144, 0.6103, 0.1889], ["O", "4e", 0.4798, 0.7262, 0.4381]], "relaxed_in": "r²SCAN+U (U = 1.7 eV on Mn)", "starting_structure": "a calculated one from the Open Quantum Materials Database"}, "ground_state": {"method": "r²SCAN+U", "program": "dft", "energy_above_hull_meV_per_atom": 0, "magnetic_order": "antiferromagnetic"}, "notes_on_the_results": {"notes": ["The conductivity isn't settled, since the calculation gives its phonons a mean width of 17.5% of their frequencies, counting none as over 100%, which is too wide for the method, whose limit is 8%. That width may be the method's error, since the crystal has stiff bonds, with phonons up to 1402 cm⁻¹, and where such bonds swing, as in a molecular ion, this method can overstate four-phonon scattering. Without four-phonon scattering, whose calculated rates are unsure once they are so high, the mean width would be 4.4%. The fitted force constants give no imaginary phonon.", "The solution itself came to 1.23 W/(m K), as a mean over directions. That and the figures below may be far off, and count as no values. In our tests, crystals that were too anharmonic mostly came out at 0.4 to 0.9 times their measured conductivities, but CuI at 4 times. The force constants were fitted to the forces in 70 randomly displaced supercells, with Born charges found by perturbation theory with PBEsol+U, on the crystal as relaxed in that, with a U of 3.9 eV on Mn.", "By direction, the solution came to 1.37 W/(m K) along a, 1.17 along b and 0.92 along c, and its principal values are 0.91, 1.17 and 1.62. The lowest lies 7° from c.", "The heat capacity is 2.77 MJ/(m³ K). In displacements as large as classical thermal motion's, the cubic forces are 19% of the harmonic ones. The strongest bonds set that figure, which says little of a loosely held atom. Over all the modes, most of which carry little heat, the phonons' widths are on average 17.5% of their frequencies, and would be 4.4% without four-phonon scattering. Four-phonon collisions make 40% of the scattering of those that carry the heat.", "Half of the heat is carried by phonons below 207 cm⁻¹, and nine tenths below 922, in a spectrum that reaches 1402 and whose widest gap runs from 716 to 839. Half is carried by free paths of over 0.59 nm, in modes that hold 3.6% of the heat capacity. Half is carried by phonons that are faster than 1.8 km/s, and half by those that live longer than 0.39 ps. These medians follow whichever modes still carry the heat, so more scattering can raise them.", "By frequency, in steps of 200 cm⁻¹ from zero, the shares of the heat are 49, 8, 15, 16, 6 and 4%, with 2% above 1200. By branch, counted from the lowest at each wavevector, the first 6 carry 16, 14, 5, 1, 1 and 1%, and the other 132 together 63%.", "These are the 8 modes with the largest shares of the heat on this mesh of 75 wavevectors, each with its number of equivalent wavevectors, its frequency, speed and lifetime, and their joint share: branch 1 at q = (0, 0, 1/3), ×2, 35 cm⁻¹, 2.6 km/s, 3.8 ps, 4.8%; branch 2 at q = (0, 1/5, 0), ×2, 28 cm⁻¹, 3.0 km/s, 3.6 ps, 4.2%; branch 1 at q = (1/5, 1/5, 0), ×4, 26 cm⁻¹, 2.3 km/s, 3.0 ps, 4.1%; branch 2 at q = (1/5, 0, 0), ×2, 32 cm⁻¹, 2.9 km/s, 2.5 ps, 3.1%; branch 1 at q = (1/5, 0, −1/3), ×2, 18 cm⁻¹, 2.3 km/s, 3.2 ps, 3.1%; branch 2 at q = (1/5, 0, −1/3), ×2, 28 cm⁻¹, 1.9 km/s, 3.5 ps, 2.3%; branch 3 at q = (0, 1/5, 0), ×2, 45 cm⁻¹, 4.5 km/s, 0.80 ps, 2.1%; branch 3 at q = (1/5, 0, −1/3), ×2, 49 cm⁻¹, 3.4 km/s, 0.92 ps, 2.0%. The modes nearest Γ also stand for the longer waves that the mesh misses, so their shares, and those of the lowest frequencies, depend on the mesh. The four-phonon rates are sampled at random, so the lifetime and share of a mode that is scattered mostly that way can be far off.", "It would be 30% higher without four-phonon scattering, the same with one isotope of each element, and the same by relaxation times. Tunnelling between modes gives 82% of it, or 1.0 W/(m K), which is left out of the shares of the heat above. Our own correction for the longest sound waves, which phono3py's mesh samples poorly, gives 2% of the conductivity. In grains of 100 nm, whose walls scatter every phonon, it is 1.22 W/(m K), or 99% as much. That includes 1.0 W/(m K) of tunnelling, which was calculated again with the walls' scattering added to the modes' widths. Of the heat in those grains, tunnelling aside, half is carried below 219 cm⁻¹ and nine tenths below 926, and the lowest three branches carry 33%. With tunnelling, the conductivity within such a grain is 1.36 W/(m K) along a, 1.16 along b and 0.92 along c. Tunnelling isn't calculated again for the mean values without four-phonon scattering and with one isotope of each element, but is held at 1.0 W/(m K).", "By the fitted force constants, the lowest optical mode at Γ is 54 cm⁻¹, with 72% of its kinetic energy on O (21% on O5 and 17% on O2) and 24% on S (18% on S2); and the lowest mode of the waves that double the cell, at q = (1/2, 0, 0), is 38 cm⁻¹, moving the atoms mostly along b, with 60% of its kinetic energy on O (13% on O8 and 12% on O7) and 28% on S (23% on S2). Under 40 cm⁻¹ the fit can be off by tens of cm⁻¹, and can hide a weak instability. A mode can be low because its atoms are heavy, so these shares needn't show which atom is held most loosely.", "At 600 K its phonons are strongly damped. Heat then also shifts their frequencies, which is left out, and can change the value by a third or more. The widths and the four-phonon share may be too high, and the conductivity too low, since the crystal has stiff bonds, with phonons up to 1402 cm⁻¹, and where such bonds swing, as in a molecular ion, this method can overstate four-phonon scattering.", "A separate calculation of its harmonic spectrum, by frozen waves, found no imaginary mode at its own wavevectors."]}, "run_times": {"this_property": ["Drawing of randomly displaced supercells: 6 s on 4 vCPUs (AMD EPYC).", "r²SCAN+U single point, 74 runs (spin-polarised): from 23 s (138 atoms, 2 k-points) to 2.3 min (230 atoms, 4 k-points) on 16 vCPUs (Intel Xeon), summing to 80 min.", "PBEsol+U single point, 2 runs (46 atoms, spin-polarised): 11 s (3×3×3 k-mesh) and 89 s (72 k-points) on 16 vCPUs.", "PBEsol+U relaxation (46 atoms, 3×3×3 k-mesh, spin-polarised, 9 steps): 1.8 min on 16 vCPUs (Intel Xeon).", "PBEsol+U single point with band energies, 2 runs (46 atoms, 72 k-points, spin-polarised): 49 s (bands at 81 k-points) and 92 s (bands at 29 k-points) on 16 vCPUs.", "PBEsol+U DFPT permittivity and Born charges with their ground state (46 atoms, 3×3×3 k-mesh, further k-points of its own for the field's response, spin-polarised): 2.5 min on 16 vCPUs (Intel Xeon).", "phono3py and FourPhonon, phonon Boltzmann transport with three-phonon scattering and randomly sampled four-phonon processes, after a fit of force constants to given forces (46 atoms, 75 three-phonon q-points): 18 min on 16 vCPUs (AMD EPYC).", "Together these used 28 vCPU-hours."]}}